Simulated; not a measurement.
{"formula": "OsAs2", "space_group": "Pnnm", "property": "each d shell's own U and V, and the gap and moments with them", "method": {"name": "linear response for U and V, starting from the crystal as relaxed in r²SCAN", "program": "dft", "settings": {"element": "Os"}, "run_in": "PBEsol+U+V", "as_run": ["The DFT code calculated U and V by linear response in PBEsol, without spin and with no atom moved, and repeated that until they were self-consistent."], "by_quantity": ["band gap: PBEsol with its own U and V"], "in_general": "U, the repulsion within a d shell, and V, that with the ligands' p shells, come from their occupations' response to shifted levels, self-consistently in PBEsol, on the ground state's structure and magnetic order. A U belongs to its functional and orbitals, here the 2+ ions'. Gaps missed measured ones by 0.7 eV on average. A 3d oxide's valence top can be falsely O p, as in LiCoO₂. The DFT code calculates the states, their responses and each U and V. Our own scripts take means, gaps and orbitals' shares from its outputs, and the middle of any V that it gives only as a range.", "caveats": ["U and V are calculated, but the orbitals on which they act were chosen here partly for giving gaps nearer to some measured ones, perhaps including this crystal's."]}, "notes": ["The DFT code calculated U and V by linear response in PBEsol, without spin and with no atom moved, and repeated that until they were self-consistent."], "structure": {"cell": {"a": 5.42, "b": 6.208, "c": 3.041}, "sites": [["Os", "2a", 0, 0, 0], ["As", "4g", 0.171, 0.3664, 0]], "relaxed_in": "r²SCAN", "starting_structure": "a measured one from the Crystallography Open Database"}, "values": {"mean_U_by_linear_response_in_eV": 4.53, "mean_V_to_the_ligands_by_linear_response_in_eV": 0.41, "band_gap_by_PBEsol+U+V_in_eV": 0.82, "largest_moment_of_an_atom_by_PBEsol+U+V_in_μB": 0, "d_share_of_the_valence-band_top_by_PBEsol+U+V_in_%": 7}, "notes_on_the_results": {"notes": ["U: Os 4.53 eV. V: Os–As 0.47 eV at 2.46 Å and 0.38 eV at 2.49 Å.", "Raising the d levels of one Os atom drives electrons out of its shell at 0.570 per eV with the potential held, and at 0.168 once the other electrons have responded. U is roughly the difference of those two rates' reciprocals.", "Occupations of the natural d orbitals, out of 1: Os, 7.00 electrons, 0.89, 0.86, 0.63 × 2, 0.50 of each spin.", "Band gap: U and V give 0.82 eV, the same U alone gives 0.75 eV, and plain PBEsol gives 0.60 eV.", "Within 0.3 eV of the k-mesh's band edges, the valence band is 85% As p and 7% Os d, and the conduction band 51% Os d, 34% As p and 15% other orbitals. Here d is counted on the 2+ ions' orbitals, and the other orbitals are all the rest, such as s bands and the other cations' empty shells."]}, "run_times": {"this_calculation": ["PBEsol+U+V self-consistent Hubbard parameters by DFPT with ground states and bands (6 atoms, 24 k-points, 4-point q-mesh): 61 s on 4 vCPUs (AMD EPYC)."]}}